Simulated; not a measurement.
{"formula": "C9H7NO4Zn", "space_group": "C2/c", "property": "point defect", "of": {"defect": "N vacancy"}, "method": {"name": "DD-RSH-CAM supercell at one k-point, with the atoms held where r²SCAN+rVV10 left them after a search in PBEsol, and corrected for its size", "program": "VASP 6.6.1, with our DFT code for the band gap and the permittivities, and pydefect 0.10.1 for the correction", "known_error": "Seven anion vacancies' levels were 0.2 eV from measured ones on average."}, "notes": ["Charges from +3 to −1 were calculated, in a supercell of 88 atoms whose images lie 8.5 Å apart. There, at one mean-value k-point, away from Γ, VASP relaxed 14 defect structures with PBEsol, and then, with r²SCAN+rVV10, the best at each charge that the defect held. A relaxation stops, often at its first step in the second functional, once it is predicted to gain under 4 meV more in the first or 8 meV in the second, and that gain is counted. One that runs out of steps may have up to 50 meV left. The size correction (after Kumagai and Oba) uses a static permittivity of 4.2 to 5.0 by axis.", "Only the nearest neighbours are listed, so longer bonds may be left out.", "The remaining notes are on the crystal's structure and ground state.", "The gap in r²SCAN+rVV10 is typically 20 to 30% too narrow, by our tests."], "caution": "Some of these results are doubtful; see the notes after them.", "structure": {"cell": {"a": 8.498, "b": 13.953, "c": 7.169, "beta": 112.53}, "sites": [["N", "4e", 0, 0.2316, 0.25], ["H", "4e", 0, 0.5061, 0.25], ["H", "8f", 0.1311, 0.2361, 0.8008], ["H", "8f", 0.1512, 0.3185, 0.6243], ["H", "8f", 0.2265, 0.165, 0.118], ["Zn", "4e", 0, 0.0846, 0.25], ["C", "4e", 0, 0.4284, 0.25], ["C", "8f", 0.1385, 0.2787, 0.2503], ["C", "8f", 0.1448, 0.3789, 0.2606], ["C", "8f", 0.1943, 0.0663, 0.7025], ["C", "8f", 0.2208, 0.2805, 0.7653], ["O", "8f", 0.0584, 0.097, 0.5719], ["O", "8f", 0.2093, 0.01, 0.304]], "relaxed_in": "r²SCAN+rVV10", "starting_structure": "a measured one from the Crystallography Open Database"}, "values": {"host_band_gap_eV": 6.39, "stable_charges": [1, 0, -1], "transition_levels": [{"charges": "+1/0", "above_valence_band_eV": 1.54, "below_conduction_band_eV": 4.85}, {"charges": "0/-1", "above_valence_band_eV": 4.26, "below_conduction_band_eV": 2.13}]}, "ground_state": {"method": "r²SCAN+rVV10", "program": "our DFT code", "energy_above_hull_meV_per_atom": 161, "magnetic_order": "none"}, "notes_on_the_results": {"notes": ["VASP then ran DD-RSH-CAM on three of the defect's structures and on the perfect cell, with the atoms held. Those are the states that were stable in r²SCAN or might become so, and the hybrid hasn't tested any other charge. The valence-band top is the perfect cell's highest level, moved by r²SCAN's step from its k-point to the true top, and the gap of 6.4 eV is DD-RSH-CAM's by our DFT code. DD-RSH-CAM's share of exact exchange falls from 100% at short range to 32% at long range, which is the inverse of the crystal's electronic permittivity, and is half way between at 0.4 Å.", "As the Fermi level rises through the gap, the defect's charge goes from +1 to 0, then −1. (+1/0) lies 1.54 eV above the valence-band top and 4.85 eV below the conduction-band bottom. (0/−1) lies 4.26 eV above the valence-band top and 2.13 eV below the conduction-band bottom.", "Counting from the valence-band top, the study from r²SCAN+rVV10's energies, in HSE06's gap of 4.7 eV, has (+1/0) at 0.70 eV; (0/−1) at 3.10 eV. That puts (+1/0) 4.00 eV and (0/−1) 1.59 eV below HSE06's conduction-band bottom.", "At a charge of +1, one H atom nearby moves 1.2 Å towards the site, and then has 1 C at 1.10 Å, while 5 other H atoms move 0.8 to 1.2 Å towards the site, and two C have formed a bond of 1.57 Å. At a charge of 0, with one unpaired electron and 69% of the atoms' spin on three C, one H atom nearby moves 1.2 Å towards the site, and then has 1 C at 1.09 Å, while 5 other H atoms move 0.8 to 1.2 Å towards the site, and two C have formed a bond of 1.49 Å. At a charge of −1, one H atom nearby moves 1.1 Å towards the site, and then has 1 C at 1.09 Å, while 5 other H atoms move 0.7 to 1.1 Å towards the site, and two C have formed a bond of 1.41 Å.", "At a charge of +1, DD-RSH-CAM leaves a force of 0.8 eV/Å, net of any in the perfect cell, on an atom, so that state might gain up to some tenths of an eV by relaxing.", "In the study in r²SCAN, the last hole at a charge of +1 is bound hardly more deeply, if at all, than one that traps itself in the perfect crystal, which gains 0.59 eV with its self-interaction avoided. So it may belong or pass to the host, and that charge may not be stable. In our tests on nine oxides of Zn, Cd or main-group metals, DD-RSH-CAM's gap was always wider than the measured one, by 0.7 eV on average. So this gap may be too wide, and levels may lie nearer one edge or both than is given."]}, "run_times": {"this_property": ["Our DFT code, r²SCAN DFPT permittivity and Born charges with their ground state (44 atoms, 24 k-points, further k-points of its own for the field's response): 26 s on 16 vCPUs (Intel Xeon).", "Our DFT code, RPA@r²SCAN dielectric matrix at one q-point with its ground state (44 atoms, 2 k-points, 1,638 empty bands, 150 eV screening cutoff): 1.8 min on 16 vCPUs (Intel Xeon).", "Our DFT code, DD-RSH-CAM single point (44 atoms, 20 k-points): 2.0 min on 16 vCPUs (Intel Xeon).", "Our DFT code, DD-RSH-CAM's screened stand-in single point with band energies (44 atoms, 20 k-points, bands at 2 k-points): 2.2 min on 16 vCPUs (Intel Xeon).", "Our DFT code, r²SCAN single point (44 atoms, 24 k-points): 13 s on 4 vCPUs (AMD EPYC).", "Our DFT code, r²SCAN single point (44 atoms, 120 k-points): 17 s on 16 vCPUs (AMD EPYC).", "Our DFT code, r²SCAN single point with band energies, 2 runs (44 atoms, 24 k-points): 9 s (bands at 38 k-points) and 17 s (bands at 81 k-points) on 16 vCPUs (AMD EPYC).", "Our DFT code, HSE06 single point with band energies (44 atoms, 20 k-points, bands at 2 k-points): 2.2 min on 16 vCPUs (AMD EPYC).", "Our DFT code, r²SCAN single point with band energies (44 atoms, 60 k-points, bands at 4 k-points): 12 s on 16 vCPUs (AMD EPYC).", "Our DFT code, r²SCAN DFPT Γ-point phonons, permittivity and Born charges with their ground state (44 atoms, 24 k-points, further k-points of its own for the field's response): 76 s on 16 vCPUs (AMD EPYC).", "pydefect, finite-size charge corrections, 16 runs: 2 to 3 s each on 4 vCPUs (AMD EPYC), summing to 33 s.", "Its runs, timed or not, include those on the perfect crystal, and the semilocal search for the defect's structures."]}}